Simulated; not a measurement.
{"formula": "RbSrSb", "space_group": "Pnma", "property": "relaxed structure and formation energy", "method": {"name": "r²SCAN+rVV10", "program": "dft"}, "notes": ["A learned potential took the relaxation's first steps, and DFT finished it. No distortion of lower symmetry was looked for, except any that an order of spins or orbitals brings, so the crystal may be unstable against one.", "The values with spin–orbit coupling rest on a further run, with no atom moved. All the others leave it out.", "The hull is built from a list of measured and predicted phases of these elements, in the same method. Most of those were relaxed by a learned potential and then loosely by DFT, which in a few left the potential's cell as it was.", "The formation energy is relative to bcc Rb, fcc Sr (ferromagnetic in r²SCAN+rVV10, unlike the real metal; the moments lower that metal by about 8 meV per Sr atom) and rhombohedral Sb.", "The gap in r²SCAN+rVV10 is typically 20 to 30% too narrow, by our tests."], "values": {"formation_energy_eV_per_atom": -0.981, "energy_above_hull_meV_per_atom": 0, "cohesive_energy_eV_per_atom": 2.84, "band_gap_eV": 1.86, "gap_is_direct": true, "least_direct_gap_eV": 1.86, "density_g_per_cm3": 3.95, "volume_Å3_per_atom": 41.3, "magnetic_order": "none", "formation_energy_with_spin_orbit_eV_per_atom": -0.981, "band_gap_with_spin_orbit_eV": 1.77, "least_direct_gap_with_spin_orbit_eV": 1.77, "dimensions_of_bonding": 3, "is_polar": false, "nearest_neighbours_Å": {"Sr–Sb": 3.32, "Rb–Sb": 3.73}, "neighbours": {"Rb": "5 Sb (1 at 3.73, 2 at 3.96 and 2 at 4.01 Å), 6 Sr at 3.93 to 4.29 Å and 2 Rb at 4.33 Å [1 more Sb at 4.61 Å]", "Sr": "4 Sb (1 at 3.32 and 3 at 3.33 Å), 6 Rb at 3.93 to 4.29 Å and 2 Sr at 4.22 Å", "Sb": "4 Sr (1 at 3.32 and 3 at 3.33 Å) and 5 Rb (1 at 3.73, 2 at 3.96 and 2 at 4.01 Å) [1 more Rb at 4.61 Å]"}, "lowest_mixture_of_other_formulas": [{"formula": "Sr3Sb2", "space_group": "Pnma", "share_of_atoms": 0.556, "formation_energy_eV_per_atom": -1.257, "structure_is_by_analogy": true}, {"formula": "Rb3Sb", "space_group": "Fm-3m", "share_of_atoms": 0.444, "formation_energy_eV_per_atom": -0.517, "structure_is_from": "the Materials Project"}], "energy_above_that_mixture_meV_per_atom": -53}, "structure": {"cell": {"a": 9.311, "b": 5.525, "c": 9.633}, "sites": [["Rb", "4c", 0.0108, 0.25, 0.173], ["Sr", "4c", 0.1494, 0.25, 0.5815], ["Sb", "4c", 0.292, 0.25, 0.8975]], "relaxed_in": "r²SCAN+rVV10", "before_relaxation": {"source": "a calculated one from the Open Quantum Materials Database", "space_group": "Pnma", "cell": {"a": 9.444, "b": 5.556, "c": 9.752}, "sites": [["Rb", "4c", 0.0144, 0.25, 0.1699], ["Sr", "4c", 0.1471, 0.25, 0.579], ["Sb", "4c", 0.2929, 0.25, 0.8937]]}}, "notes_on_the_results": {"notes": ["Learned potentials relaxed some other structures of this formula and put them higher, and DFT didn't calculate them, so one may still be lower. Of those with another symmetry than this one, the nearest is in space group P4/nmm, and is estimated to lie about 25 meV per atom higher.", "The relaxed crystal is itself among the listed phases, one from OQMD.", "No moments survive from a start with parallel spins.", "The band gap is direct, at Γ."], "on_the_method": {"known_error": "On compounds with a large volume per atom in our tests, it missed measured formation enthalpies by 0.06 eV per atom and volumes by 1.7% on average. Its competing phases and elements may have used any of our builds. Put on one zero, their energies agreed within 0.13 meV per atom in nine of ten, but about one magnetic run in fifty ended in another state."}}, "run_times": {"relaxation_and_ground_state": ["The learned potential PET-MAD, first guess at the structure, which DFT may not use (12 atoms): 12 s on 4 vCPUs (AMD EPYC).", "r²SCAN+rVV10 single point, 2 runs (12 atoms): 10 s (12 k-points) and 17 s (24 k-points, spin-polarised) on 4 vCPUs (Intel Xeon).", "r²SCAN+rVV10 relaxation, 2 runs (12 atoms): 15 s (24 k-points, 5 steps) and 17 s (90 k-points, 2 steps) on 16 vCPUs (Intel Xeon).", "r²SCAN+rVV10 single point with band energies (12 atoms, 24 k-points, bands at 58 k-points): 13 s on 16 vCPUs (AMD EPYC).", "r²SCAN+rVV10 single point with band energies (12 atoms, 24 k-points, bands at 4 k-points): 20 s on 4 vCPUs (Intel Xeon).", "r²SCAN+rVV10+SOC single point with band energies (12 atoms, 12 k-points, bands at 13 k-points): 24 s on 16 vCPUs (Intel Xeon).", "Together these used 22 vCPU-minutes."]}}